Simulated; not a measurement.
{"formula": "TiGeO4", "space_group": "Cmmm", "property": "Raman spectrum", "method": {"name": "harmonic modes at Γ, from force constants, Born charges and Raman tensors by perturbation theory in r²SCAN, with Placzek's formula for a powder's areas at 532 nm and 300 K, off resonance", "program": "The DFT code, with our own scripts for the modes, their symmetries and their areas", "known_error": "In our tests on 40 insulators, half of 110 measured Raman lines were met within 1.4%, and nine in ten within 7%; the line of largest area was the one that is measured strongest in 8 of 10 crystals (whose spectra we took from memory), and no efficiency was set against a measured one."}, "notes": ["Strongest means of largest area. Widths aren't calculated, and a narrow line may stand taller.", "Only a few kinds of bond are examined in naming a mode's motion, so it may also stretch others.", "The remaining notes are on the crystal's structure and ground state.", "The gap in r²SCAN is typically 20 to 30% too narrow, by our tests."], "caution": "Some of these results are doubtful; see the notes after them.", "values": {"lines_allowed_by_symmetry": 6, "strongest_line_cm-1": 639, "strongest_line_percent_of_area": 56, "strongest_line_efficiency_1e-9_per_cm_per_sr": 390, "total_efficiency_1e-9_per_cm_per_sr": 710, "lines": [{"frequency_cm-1": 155, "symmetry": "B1g", "area_percent_of_strongest": 4, "kinetic_energy_and_motion": "O 100%"}, {"frequency_cm-1": 453, "symmetry": "B3g", "area_percent_of_strongest": 7, "kinetic_energy_and_motion": "O 100%; stretches Ge–O"}, {"frequency_cm-1": 464, "symmetry": "B1g", "area_percent_of_strongest": 5, "kinetic_energy_and_motion": "O 100%"}, {"frequency_cm-1": 478, "symmetry": "B2g", "area_percent_of_strongest": 53, "kinetic_energy_and_motion": "O 100%; stretches Ti–O"}, {"frequency_cm-1": 639, "symmetry": "Ag", "area_percent_of_strongest": 100, "kinetic_energy_and_motion": "O 100%; stretches Ge–O and Ti–O"}, {"frequency_cm-1": 826, "symmetry": "Ag", "area_percent_of_strongest": 10, "kinetic_energy_and_motion": "O 100%; stretches Ge–O and Ti–O"}], "optical_modes_by_where_symmetry_allows_them": {"Raman": "2Ag + 2B1g + B2g + B3g", "infrared": "3B1u + 3B2u + 3B3u"}, "mean_electronic_permittivity": 5.38}, "structure": {"cell": {"a": 6.384, "b": 6.42, "c": 2.894}, "sites": [["Ti", "2a", 0, 0, 0], ["Ge", "2c", 0.5, 0, 0.5], ["O", "4h", 0.2002, 0, 0.5], ["O", "4i", 0, 0.3098, 0]], "relaxed_in": "r²SCAN", "starting_structure": "a calculated one, made by putting other elements into a structure from the Materials Project or the Crystallography Open Database and relaxing it with the learned potential PET-OMat"}, "ground_state": {"method": "r²SCAN", "program": "dft", "energy_above_hull_meV_per_atom": 15, "magnetic_order": "none"}, "notes_on_the_results": {"notes": ["In the vibration at 639 cm⁻¹, with the largest move of an atom taken as 0.1 Å, the first-order changes of length include −0.06 to +0.10 Å for Ge–O (1.89 to 1.91 Å long, and changing most at 1.91) and −0.07 to +0.09 Å for Ti–O (1.93 to 1.99 Å long, and changing most at 1.99).", "For the three strongest lines, the sites with at least 15% of the kinetic energy are: O1 (57%) and O2 (43%) in the Ag line at 639 cm⁻¹; O1 (100%) in the B2g line at 478 cm⁻¹; O2 (57%) and O1 (43%) in the Ag line at 826 cm⁻¹. An element's sites are numbered in the structure's order.", "With a least direct gap of only 1.71 eV in r²SCAN, the Raman strengths are rough, and in our test a gap of 1.2 eV gave ZnO the wrong strongest line. They grow fast as a gap narrows, so any error in the gap shows in them, and a laser of 2.33 eV that is near the real gap, or above it, gives other strengths, by resonance.", "A separate calculation of its harmonic spectrum, by frozen waves, found no imaginary mode at its own wavevectors."]}, "run_times": {"this_property": ["r²SCAN DFPT Γ-point phonons, permittivity and Born charges with their ground state (6 atoms, 252 k-points, further k-points of its own for the field's response): 43 s on 4 vCPUs (Intel Xeon 6975P-C).", "r²SCAN DFPT Γ-point phonons with their ground state (6 atoms, 1,000 k-points): 91 s on 4 vCPUs (Intel Xeon Platinum 8488C).", "r²SCAN DFPT Raman tensors and χ⁽²⁾ with their ground state (6 atoms, 200 k-points, 490-point k-mesh for the density and further k-points of its own for the field's response): 5 s on one H100 GPU.", "Together these used 8.9 vCPU-minutes and 5 s of an H100."]}}